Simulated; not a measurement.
{"formula": "CsCaTiF6", "space_group": "C2/m", "property": "orbital make-up of the electronic states", "method": {"name": "r²SCAN+U (U = 1.4 eV on Ti), with Löwdin's projections of the states", "program": "our DFT code", "known_error": "In our tests on eleven compounds of Cr to Ni, VASP's U, which acts on other orbitals than our DFT code's, gave the d states 1 to 9 points more of the valence edge, in one made the lowest empty state another band's, and moved the d states' centre up by up to 0.4 eV and the anion's p down by up to 0.6 in the five where those were compared, while another choice of orbitals often changes a share by 10 to 60% of itself."}, "notes": ["Our DFT code projects the states on free atoms' orbitals, made orthogonal by Löwdin's method, and our own script averages over energy, so counts and shares are approximate.", "A shell's centre is the mean energy of the middle 80% of its filled states, over all its element's atoms, and its marks are the means around their 10% and 90% points. Its count includes its share of the bonds, so a formally empty shell has one too.", "What a shell has below the lowest energy that is counted, as in the 2s bands of N, O and F, is left out, so its count can be short.", "Energies are from the valence-band top, and states are counted down to −12 eV, or −17 for Cs 5p. A shell may have gaps between its marks, so its centre is a mean and needn't be a level. Weight in a distant band can pull a mark far out, and the centre too.", "The U lowers the filled states of the shell that it acts on and raises the empty ones, so these figures depend on its size.", "The shares of the highest filled and the lowest empty state are means over any states that are degenerate with them. Those within 0.3 eV can differ, since a flatter band nearby can outweigh that state.", "The rest of the states lies in shells that aren't named, such as most elements' outer s, or in no orbital, as between the atoms. Most metals' empty p shells aren't projected on, so their neighbours' counts and shares take in part of that weight.", "The empty d shell of Ca is projected on for the shares, and not for the counts.", "The empty d shell of Cs isn't projected on, so the other atoms' shares take in part of that weight.", "The d shell of Ca is wide enough to take in part of the neighbours' states, so its weight in the filled states can be too high.", "These states are calculated without spin–orbit coupling, which would split Cs 5p.", "The remaining notes are on the crystal's structure and ground state.", "In our tests on five chlorides and bromides, the gap in r²SCAN with a U was up to 1.5 eV too narrow. We have tested no fluoride, whose gap may be several eV too narrow.", "r²SCAN+U can choose the wrong magnetic order, or give one to a crystal that really has none.", "A U can give moments to a compound with one d electron that really has none, as it does the metal SrVO₃, and VO₂, whose ions really pair.", "With a U, an order of the d orbitals can distort a crystal far more than it really does."], "caution": "The crystal's structure or ground state is in some doubt; see the notes after the results.", "structure": {"cell": {"a": 13.228, "b": 7.862, "c": 7.813, "beta": 125.59}, "sites": [["Cs", "4i", 0.3648, 0, 0.6136], ["Ca", "4e", 0.25, 0.25, 0], ["Ti", "2a", 0, 0, 0], ["Ti", "2c", 0, 0, 0.5], ["F", "4i", 0.0375, 0, 0.2868], ["F", "4i", 0.345, 0, 0.1034], ["F", "8j", 0.1239, 0.1805, 0.0963], ["F", "8j", 0.1296, 0.1717, 0.6577]], "relaxed_in": "r²SCAN+U (U = 1.4 eV on Ti)", "starting_structure": "a calculated one from the Alexandria database"}, "values": {"filled_shells": {"Cs 5p": {"electrons_per_atom": 6.0, "centre_eV": -8.93, "lower_mark_eV": -9.0, "upper_mark_eV": -8.7}, "Ti 3d": {"electrons_per_atom": 2.0, "centre_eV": -3.74, "lower_mark_eV": -7.0, "upper_mark_eV": 0.0}, "F 2p": {"electrons_per_atom": 5.7, "centre_eV": -5.56, "lower_mark_eV": -6.8, "upper_mark_eV": -4.5}}, "shares_within_0.3_eV_of_the_valence_band_top_percent": {"Ti 3d": 85, "F 2p": 13, "the rest": 2}, "shares_within_0.3_eV_of_the_conduction_band_bottom_percent": {"Ti 3d": 88, "F 2p": 9, "the rest": 2}, "shares_of_the_highest_filled_state_percent": {"Ti 3d": 84, "F 2p": 14, "the rest": 2}, "shares_of_the_lowest_empty_state_percent": {"Ti 3d": 89, "F 2p": 8, "Ca 3d": 1, "the rest": 3}, "other_spins_edge_below_the_valence_band_top_eV": 4.24, "other_spins_edge_above_the_conduction_band_bottom_eV": 0.6, "top_and_bottom_have_opposite_spins": false}, "ground_state": {"method": "r²SCAN+U", "program": "our DFT code", "energy_above_hull_meV_per_atom": 43, "magnetic_order": "ferromagnetic", "kind_of_order_is_decided_in_this_method": false}, "notes_on_the_results": {"notes": ["The highest energy at which Cs 5p holds most of the states is −8.81 eV, and the next band begins 0.85 eV above that.", "The remaining notes are on the crystal's structure and ground state.", "The crystal's relaxation began in space group Imma with 18 atoms in the primitive cell, and didn't keep that symmetry.", "The magnetic order is undecided, since the lowest states are too close to rank with confidence.", "The electrons with a U may settle in several states, and this is the lowest that a search found in this cell."]}, "run_times": {"this_property": ["Our DFT code, r²SCAN+U single point with density of states, 2 runs (18 atoms, 5×5×5 k-mesh, 10×10×10 k-mesh for the density of states, spin-polarised): 76 s to 8.6 min each on 16 vCPUs.", "Of these, the runs added for the analysis of the shells (methods run: r²SCAN+U) used 2.3 vCPU-hours.", "Of these, the runs added for the analysis of the band edges (methods run: r²SCAN+U) used 20 vCPU-minutes.", "A calculation may also rest on runs that weren't added for it."]}}